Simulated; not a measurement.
{"material": "amorphous GeO₂ on InAs", "family": "amorphous insulators on silicon, germanium and other cubic channels", "design": {"channel": "InAs", "host": "Ge", "guest": null, "share": 0.4, "nitrogen": 0}, "what": "one periodic stack of amorphous GeO₂ and InAs(001), with two interfaces", "formula": "In48As40Ge57O126", "method": "A stack is periodic, with two abrupt interfaces on InAs(001), and has no native oxide, interlayer, hydrogen or fixed charge. Both of the channel's faces end in In. The insulator has just enough extra anions to take the electrons of the faces' cut bonds. The insulator was melted and quenched between the faces by the learned potential PET-MAD, with every mass set to 25 u, under restraints that keep the channel whole, its back bonds free of anions, the anions apart and the film unpolarised. Then r²SCAN relaxed it for up to about eight steps at one k-point, with the channel's inner planes held, and lined up the two sides by the potentials at their atoms. The insulator's edges are medians over 6 cells of the glass alone, which PET-MAD quenched and r²SCAN relaxed. They are from PBE0 with 1/ε∞ of exact exchange, in one snapshot of PET-MAD's zero-point and 300 K vibrations. The channel's edges are HSE06's at r²SCAN's lattice, with the valence edge raised as spin–orbit coupling raises r²SCAN's. The code is our DFT code, but for the channel's lattice and spin–orbit shift and the glass's ε∞, which are VASP's.", "check_against_measurements": {"summary": "This method failed its check, against internal photoemission from one group on 12 channels and photoemission from seven groups on silicon. Between channels, a change in the insulator's conduction edge over the channel's valence edge was 0.68 eV off (root mean square), where 0.5 was allowed and predicting no change gives 0.70. A change of insulator was 0.69 eV off for electrons, against 0.64, and 0.87 for holes, against 0.92. Without silica, both were about twice as far off as predicting no change. Against internal photoemission, the conduction edges of insulators other than silica lay 0.5 eV too low on silicon, on average, and 0.5 eV too high on germanium. Barriers for holes were 0.7 eV too high on average, and Al₂O₃'s and HfO₂'s on silicon 0.9 to 2.3 eV too high. Nine of the alloy channels weren't compared, SiGe among them. The channel's gap, which the barrier for electrons subtracts, is unchecked, as are the density, the permittivity and the bonds.", "properties": {}}, "caveats": ["The potential feels no long-range field, and it sets where the ions near the interface end up, and so the interface's dipole. Melting eight pairs again in r²SCAN moved their mean barriers by up to 0.7 eV, and the standard errors leave that out.", "A stack has a gap if r²SCAN gives it over 0.3 eV at its one k-point. The others are averaged in, and the mean is unsound if they are the majority.", "By our own rule, a cell is partly crystallised if its cations' strongest Bragg peak is over half a perfect crystal's. Glassy ones have 0.15 to 0.4 of it, and some lie between.", "The hybrid's gaps of these glasses can miss those of real films by about 2 eV either way. Silica's is 9.9 eV against a measured 8.9 (Afanas'ev and Stesmans, 2000)."], "this_stack": {"electron_barrier_ev": 2.667, "hole_barrier_ev": 3.742, "r2scan_gap_at_one_k_point_ev": 0.576}, "mean_of_all_stacks": {"electron_barrier_ev": 2.138, "hole_barrier_ev": 4.271, "percent_with_a_gap": 90.0}, "partly_crystallised": false, "strongest_bragg_peak_of_the_cations": 0.162, "mean_atom_of_the_channel_faces": {"bonds_to_insulator_anions": 2.562, "bonds_to_insulator_cations": 0.312, "bonds_along_the_face": 0.0, "share_with_under_four_bonds": 0.062}, "largest_force_left_ev_angstrom": 0.042, "quench_ps": 14.4, "structure_from_learned_potential": {"lattice_angstrom": [[12.219, 0.0, 0.0], [0.0, 12.219, 0.0], [0.0, 0.0, 36.799]], "sites_fractional": [["In", 0.9978, 0.0355, 0.4122], ["In", 0.2625, 0.2333, 0.4088], ["In", 0.9994, 0.4451, 0.4368], ["In", 0.2544, 0.7768, 0.4158], ["In", 0.4705, 0.0103, 0.4207], ["In", 0.7595, 0.2603, 0.4202], ["In", 0.4593, 0.4853, 0.4134], ["In", 0.785, 0.7769, 0.4097], ["As", 0.1207, 0.3728, 0.3793], ["As", 0.3848, 0.1192, 0.3657], ["As", 0.1137, 0.8822, 0.3739], ["As", 0.365, 0.6352, 0.3727], ["As", 0.623, 0.3816, 0.3791], ["As", 0.8602, 0.1359, 0.3707], ["As", 0.619, 0.88, 0.3748], ["As", 0.8914, 0.612, 0.3803], ["In", 0.0004, 0.2546, 0.3326], ["In", 0.2444, 0.993, 0.3308], ["In", 0.9968, 0.7434, 0.3339], ["In", 0.2435, 0.5007, 0.3336], ["In", 0.5112, 0.2575, 0.3314], ["In", 0.7418, 0.9942, 0.3317], ["In", 0.5051, 0.7526, 0.3324], ["In", 0.7556, 0.5095, 0.3351], ["As", 0.125, 0.125, 0.2905], ["As", 0.375, 0.375, 0.2905], ["As", 0.125, 0.625, 0.2905], ["As", 0.375, 0.875, 0.2905], ["As", 0.625, 0.125, 0.2905], ["As", 0.875, 0.375, 0.2905], ["As", 0.625, 0.625, 0.2905], ["As", 0.875, 0.875, 0.2905], ["In", 0.0, 0.0, 0.249], ["In", 0.25, 0.25, 0.249], ["In", 0.0, 0.5, 0.249], ["In", 0.25, 0.75, 0.249], ["In", 0.5, 0.0, 0.249], ["In", 0.75, 0.25, 0.249], ["In", 0.5, 0.5, 0.249], ["In", 0.75, 0.75, 0.249], ["As", 0.125, 0.375, 0.2075], ["As", 0.375, 0.125, 0.2075], ["As", 0.125, 0.875, 0.2075], ["As", 0.375, 0.625, 0.2075], ["As", 0.625, 0.375, 0.2075], ["As", 0.875, 0.125, 0.2075], ["As", 0.625, 0.875, 0.2075], ["As", 0.875, 0.625, 0.2075], ["In", 0.0, 0.25, 0.166], ["In", 0.25, 0.0, 0.166], ["In", 0.0, 0.75, 0.166], ["In", 0.25, 0.5, 0.166], ["In", 0.5, 0.25, 0.166], ["In", 0.75, 0.0, 0.166], ["In", 0.5, 0.75, 0.166], ["In", 0.75, 0.5, 0.166], ["As", 0.125, 0.125, 0.1245], ["As", 0.375, 0.375, 0.1245], ["As", 0.125, 0.625, 0.1245], ["As", 0.375, 0.875, 0.1245], ["As", 0.625, 0.125, 0.1245], ["As", 0.875, 0.375, 0.1245], ["As", 0.625, 0.625, 0.1245], ["As", 0.875, 0.875, 0.1245], ["In", 0.0014, 0.9987, 0.0815], ["In", 0.2558, 0.2428, 0.0862], ["In", 0.0019, 0.4992, 0.0857], ["In", 0.2304, 0.7656, 0.0851], ["In", 0.4999, 0.0029, 0.0852], ["In", 0.749, 0.2496, 0.0815], ["In", 0.504, 0.5023, 0.0828], ["In", 0.7502, 0.7503, 0.0846], ["As", 0.1305, 0.3694, 0.0486], ["As", 0.4062, 0.156, 0.0449], ["As", 0.1378, 0.8946, 0.0379], ["As", 0.3773, 0.6491, 0.0507], ["As", 0.6305, 0.3852, 0.0343], ["As", 0.8801, 0.1333, 0.0397], ["As", 0.6358, 0.8898, 0.0453], ["As", 0.8917, 0.6397, 0.0459], ["In", 0.0073, 0.2685, 0.9986], ["In", 0.3204, 0.0559, 0.9922], ["In", 0.9922, 0.7805, 0.0006], ["In", 0.2679, 0.5016, 0.0173], ["In", 0.4828, 0.2952, 0.9883], ["In", 0.7403, 0.0203, 0.9984], ["In", 0.4873, 0.7917, 0.0094], ["In", 0.802, 0.4931, 0.0061], ["O", 0.544, 0.5908, 0.7377], ["O", 0.6409, 0.6624, 0.8501], ["O", 0.3942, 0.5444, 0.7957], ["O", 0.7731, 0.9375, 0.5014], ["O", 0.9953, 0.6394, 0.9549], ["Ge", 0.2124, 0.0802, 0.6298], ["O", 0.2167, 0.8287, 0.5328], ["O", 0.6024, 0.9995, 0.4536], ["O", 0.0933, 0.5201, 0.8396], ["Ge", 0.5007, 0.4926, 0.7687], ["Ge", 0.2665, 0.2302, 0.7628], ["Ge", 0.4485, 0.5639, 0.5012], ["O", 0.3795, 0.4399, 0.511], ["Ge", 0.6529, 0.345, 0.8199], ["O", 0.8433, 0.9936, 0.9489], ["O", 0.6119, 0.4628, 0.7972], ["Ge", 0.5042, 0.7276, 0.7424], ["O", 0.2105, 0.7057, 0.4627], ["O", 0.9135, 0.3802, 0.8562], ["O", 0.13, 0.1355, 0.8374], ["O", 0.2788, 0.4278, 0.6188], ["O", 0.5426, 0.2625, 0.8319], ["O", 0.6315, 0.3188, 0.5417], ["Ge", 0.1623, 0.3501, 0.6069], ["O", 0.1814, 0.5813, 0.7603], ["Ge", 0.8823, 0.1136, 0.925], ["O", 0.1785, 0.2114, 0.616], ["Ge", 0.6181, 0.4571, 0.5538], ["Ge", 0.6586, 0.8865, 0.4759], ["Ge", 0.2407, 0.7082, 0.5083], ["O", 0.8701, 0.3911, 0.6787], ["Ge", 0.6999, 0.6376, 0.8922], ["O", 0.7841, 0.7226, 0.791], ["O", 0.4731, 0.8396, 0.9057], ["O", 0.7195, 0.1908, 0.6051], ["Ge", 0.6667, 0.063, 0.616], ["O", 0.0003, 0.7251, 0.8152], ["O", 0.3402, 0.2175, 0.9627], ["O", 0.1465, 0.6205, 0.5292], ["Ge", 0.842, 0.1963, 0.5788], ["Ge", 0.7951, 0.1459, 0.8022], ["O", 0.1362, 0.345, 0.9647], ["Ge", 0.6664, 0.7547, 0.8143], ["O", 0.0944, 0.0061, 0.6407], ["O", 0.6156, 0.5359, 0.9142], ["O", 0.4434, 0.9399, 0.9752], ["Ge", 0.1087, 0.6622, 0.8376], ["O", 0.5764, 0.5527, 0.5221], ["Ge", 0.9107, 0.6628, 0.7838], ["O", 0.2609, 0.256, 0.5021], ["O", 0.9628, 0.0825, 0.8875], ["O", 0.3578, 0.6109, 0.9091], ["O", 0.7282, 0.2179, 0.475], ["Ge", 0.6483, 0.0058, 0.8165], ["O", 0.509, 0.273, 0.4795], ["O", 0.1955, 0.0305, 0.5024], ["Ge", 0.7931, 0.8684, 0.6464], ["Ge", 0.7477, 0.4576, 0.6888], ["O", 0.3525, 0.1541, 0.735], ["O", 0.0611, 0.4349, 0.7135], ["O", 0.5327, 0.0688, 0.9135], ["O", 0.8843, 0.8058, 0.9053], ["O", 0.657, 0.9191, 0.954], ["Ge", 0.8867, 0.4546, 0.8951], ["O", 0.1444, 0.368, 0.5609], ["O", 0.7683, 0.2872, 0.7985], ["O", 0.67, 0.8802, 0.8377], ["Ge", 0.1895, 0.4707, 0.7294], ["O", 0.2413, 0.369, 0.7579], ["Ge", 0.2337, 0.2793, 0.9361], ["O", 0.0452, 0.3297, 0.7988], ["Ge", 0.0026, 0.7344, 0.9167], ["Ge", 0.9939, 0.4596, 0.6717], ["O", 0.7757, 0.5817, 0.7119], ["O", 0.3729, 0.6693, 0.5213], ["O", 0.5253, 0.0753, 0.6252], ["O", 0.5294, 0.47, 0.5911], ["O", 0.8373, 0.5885, 0.8873], ["O", 0.9727, 0.5807, 0.469], ["O", 0.8543, 0.3701, 0.5086], ["Ge", 0.5256, 0.9399, 0.935], ["O", 0.7482, 0.498, 0.5674], ["O", 0.5097, 0.0421, 0.8124], ["O", 0.3867, 0.4504, 0.9767], ["O", 0.9097, 0.2991, 0.4465], ["O", 0.4703, 0.4352, 0.664], ["O", 0.6863, 0.9737, 0.5788], ["Ge", 0.6278, 0.1622, 0.9319], ["Ge", 0.2958, 0.641, 0.7812], ["O", 0.3627, 0.7355, 0.7529], ["O", 0.7554, 0.1738, 0.9124], ["O", 0.3053, 0.0772, 0.667], ["Ge", 0.1359, 0.3105, 0.5173], ["O", 0.9067, 0.8791, 0.6168], ["O", 0.6771, 0.3649, 0.7168], ["O", 0.2382, 0.6982, 0.8214], ["O", 0.3461, 0.2127, 0.8026], ["O", 0.8973, 0.9011, 0.4347], ["O", 0.7285, 0.0396, 0.7774], ["O", 0.2894, 0.3899, 0.911], ["Ge", 0.9885, 0.4405, 0.8203], ["O", 0.6771, 0.787, 0.6365], ["O", 0.1734, 0.1872, 0.908], ["Ge", 0.6171, 0.2232, 0.5062], ["O", 0.4439, 0.8674, 0.6426], ["O", 0.8463, 0.8031, 0.6854], ["Ge", 0.4322, 0.9725, 0.6103], ["Ge", 0.8633, 0.4286, 0.5512], ["O", 0.9643, 0.5287, 0.5486], ["Ge", 0.3185, 0.5041, 0.9373], ["O", 0.3482, 0.3644, 0.4374], ["Ge", 0.2511, 0.0396, 0.4592], ["O", 0.4662, 0.9304, 0.5673], ["O", 0.5493, 0.7956, 0.7041], ["O", 0.4587, 0.3796, 0.7434], ["O", 0.0603, 0.4064, 0.6345], ["Ge", 0.5573, 0.2916, 0.7236], ["O", 0.8944, 0.3284, 0.5841], ["O", 0.5715, 0.1047, 0.5277], ["O", 0.3575, 0.133, 0.4516], ["O", 0.7937, 0.4037, 0.9287], ["O", 0.7369, 1.0, 0.6529], ["O", 0.0769, 0.9794, 0.5677], ["O", 0.0284, 0.2205, 0.5134], ["O", 0.5086, 0.2154, 0.6868], ["O", 0.1624, 0.9632, 0.8891], ["Ge", 0.3751, 0.3237, 0.4829], ["Ge", 0.7868, 0.8434, 0.9401], ["O", 0.4701, 0.5874, 0.4559], ["O", 0.7256, 0.103, 0.8426], ["O", 0.561, 0.7772, 0.7835], ["O", 0.2982, 0.0111, 0.6001], ["O", 0.1001, 0.7046, 0.8841], ["Ge", 0.5461, 0.7765, 0.656], ["O", 0.5757, 0.3028, 0.93], ["O", 0.903, 0.5219, 0.7938], ["Ge", 0.5839, 0.9712, 0.5447], ["O", 0.9249, 0.1117, 0.6054], ["O", 0.2735, 0.5193, 0.6942], ["O", 0.0034, 0.89, 0.5022], ["O", 0.9506, 0.203, 0.9522], ["O", 0.8316, 0.8143, 0.9846], ["O", 0.5783, 0.8633, 0.5143], ["O", 0.1427, 0.1582, 0.7646], ["Ge", 0.1046, 0.0935, 0.8809], ["Ge", 0.8828, 0.6715, 0.6991], ["Ge", 0.1788, 0.9109, 0.9329], ["O", 0.9691, 0.6021, 0.6685], ["Ge", 0.8958, 0.9558, 0.4795], ["O", 0.288, 0.3012, 0.6821], ["O", 0.3232, 0.9224, 0.4414], ["O", 0.9334, 0.1192, 0.7986], ["Ge", 0.1206, 0.9306, 0.5259], ["Ge", 0.0564, 0.1879, 0.8005], ["O", 0.1026, 0.4251, 0.4896], ["Ge", 0.5505, 0.5163, 0.6348], ["O", 0.1952, 0.5501, 0.9635], ["Ge", 0.3291, 0.4262, 0.6628], ["O", 0.6962, 0.389, 0.8632], ["O", 0.1503, 0.1014, 0.4308], ["Ge", 0.041, 0.5493, 0.509], ["O", 0.9543, 0.6925, 0.7402], ["O", 0.2714, 0.805, 0.9399], ["Ge", 0.6605, 0.4018, 0.9081], ["O", 0.1886, 0.0184, 0.9629], ["O", 0.8273, 0.1586, 0.5335], ["O", 0.4614, 0.6941, 0.9666], ["O", 0.6233, 0.1472, 0.9793], ["Ge", 0.4837, 0.1777, 0.7981], ["O", 0.9219, 0.0936, 0.4677], ["O", 0.6843, 0.4935, 0.6485], ["O", 0.4998, 0.6468, 0.6441], ["O", 0.574, 0.2036, 0.7614], ["Ge", 0.3679, 0.1844, 0.6888], ["Ge", 0.8895, 0.2305, 0.4936], ["O", 0.9597, 0.4414, 0.9884], ["Ge", 0.3934, 0.7392, 0.9284], ["O", 0.0588, 0.8386, 0.9463], ["Ge", 0.0567, 0.4948, 0.956], ["Ge", 0.9946, 0.9889, 0.6061], ["O", 0.0201, 0.4615, 0.9121], ["O", 0.6929, 0.738, 0.9254], ["O", 0.6928, 0.7658, 0.4555]]}, "structure_after_r2scan": {"lattice_angstrom": [[12.219, 0.0, 0.0], [0.0, 12.219, 0.0], [0.0, 0.0, 36.799]], "sites_fractional": [["In", 0.9973, 0.0264, 0.411], ["In", 0.2622, 0.2219, 0.407], ["In", 1.0, 0.4267, 0.4372], ["In", 0.2556, 0.7653, 0.4155], ["In", 0.4711, 0.0027, 0.4203], ["In", 0.7575, 0.2472, 0.4195], ["In", 0.4595, 0.4749, 0.412], ["In", 0.7817, 0.7671, 0.407], ["As", 0.1204, 0.3654, 0.3791], ["As", 0.3884, 0.1121, 0.3644], ["As", 0.1151, 0.8741, 0.3739], ["As", 0.3661, 0.628, 0.372], ["As", 0.6259, 0.376, 0.3789], ["As", 0.8598, 0.1284, 0.3696], ["As", 0.617, 0.8743, 0.374], ["As", 0.8931, 0.606, 0.3792], ["In", 0.9978, 0.2513, 0.3328], ["In", 0.2424, 0.9901, 0.3312], ["In", 0.9941, 0.7408, 0.3337], ["In", 0.2407, 0.497, 0.3338], ["In", 0.5102, 0.2564, 0.3317], ["In", 0.7387, 0.9904, 0.3314], ["In", 0.502, 0.7491, 0.332], ["In", 0.7549, 0.5076, 0.335], ["As", 0.125, 0.125, 0.2905], ["As", 0.375, 0.375, 0.2905], ["As", 0.125, 0.625, 0.2905], ["As", 0.375, 0.875, 0.2905], ["As", 0.625, 0.125, 0.2905], ["As", 0.875, 0.375, 0.2905], ["As", 0.625, 0.625, 0.2905], ["As", 0.875, 0.875, 0.2905], ["In", 0.0, 0.0, 0.249], ["In", 0.25, 0.25, 0.249], ["In", 0.0, 0.5, 0.249], ["In", 0.25, 0.75, 0.249], ["In", 0.5, 0.0, 0.249], ["In", 0.75, 0.25, 0.249], ["In", 0.5, 0.5, 0.249], ["In", 0.75, 0.75, 0.249], ["As", 0.125, 0.375, 0.2075], ["As", 0.375, 0.125, 0.2075], ["As", 0.125, 0.875, 0.2075], ["As", 0.375, 0.625, 0.2075], ["As", 0.625, 0.375, 0.2075], ["As", 0.875, 0.125, 0.2075], ["As", 0.625, 0.875, 0.2075], ["As", 0.875, 0.625, 0.2075], ["In", 0.0, 0.25, 0.166], ["In", 0.25, 0.0, 0.166], ["In", 0.0, 0.75, 0.166], ["In", 0.25, 0.5, 0.166], ["In", 0.5, 0.25, 0.166], ["In", 0.75, 0.0, 0.166], ["In", 0.5, 0.75, 0.166], ["In", 0.75, 0.5, 0.166], ["As", 0.125, 0.125, 0.1245], ["As", 0.375, 0.375, 0.1245], ["As", 0.125, 0.625, 0.1245], ["As", 0.375, 0.875, 0.1245], ["As", 0.625, 0.125, 0.1245], ["As", 0.875, 0.375, 0.1245], ["As", 0.625, 0.625, 0.1245], ["As", 0.875, 0.875, 0.1245], ["In", 0.0028, 0.9974, 0.0806], ["In", 0.2554, 0.2436, 0.085], ["In", 0.0046, 0.4968, 0.085], ["In", 0.2319, 0.7648, 0.0841], ["In", 0.5028, 0.0002, 0.0841], ["In", 0.7498, 0.2482, 0.0806], ["In", 0.5061, 0.4992, 0.0822], ["In", 0.7522, 0.7484, 0.0839], ["As", 0.1282, 0.3658, 0.0453], ["As", 0.4017, 0.1489, 0.0426], ["As", 0.1381, 0.8928, 0.0353], ["As", 0.376, 0.6438, 0.0489], ["As", 0.6287, 0.3799, 0.0322], ["As", 0.8773, 0.128, 0.0376], ["As", 0.6345, 0.8834, 0.0426], ["As", 0.8942, 0.637, 0.0442], ["In", 0.0019, 0.2614, 0.9956], ["In", 0.3142, 0.0459, 0.9898], ["In", 0.9911, 0.7763, 0.9974], ["In", 0.2668, 0.4979, 0.0145], ["In", 0.4782, 0.2836, 0.9865], ["In", 0.7371, 0.0132, 0.9955], ["In", 0.4841, 0.7837, 0.0069], ["In", 0.8004, 0.491, 0.005], ["O", 0.5335, 0.5722, 0.7337], ["O", 0.6417, 0.6416, 0.8466], ["O", 0.3825, 0.5242, 0.7911], ["O", 0.7754, 0.9151, 0.4993], ["O", 0.9923, 0.6276, 0.9511], ["Ge", 0.2045, 0.0572, 0.6289], ["O", 0.2148, 0.8133, 0.5312], ["O", 0.6089, 0.9871, 0.4505], ["O", 0.0828, 0.5041, 0.8334], ["Ge", 0.4899, 0.473, 0.7646], ["Ge", 0.2572, 0.2091, 0.7619], ["Ge", 0.4491, 0.5504, 0.4995], ["O", 0.3766, 0.4273, 0.5079], ["Ge", 0.6435, 0.3281, 0.8177], ["O", 0.8415, 0.9845, 0.9464], ["O", 0.6021, 0.4401, 0.7918], ["Ge", 0.4935, 0.7084, 0.7399], ["O", 0.2122, 0.6901, 0.4617], ["O", 0.906, 0.3644, 0.8537], ["O", 0.1168, 0.1307, 0.8342], ["O", 0.2776, 0.3984, 0.6167], ["O", 0.5346, 0.2456, 0.8313], ["O", 0.6324, 0.3028, 0.5406], ["Ge", 0.1578, 0.3259, 0.6056], ["O", 0.1724, 0.5622, 0.7554], ["Ge", 0.8758, 0.1056, 0.9226], ["O", 0.162, 0.1861, 0.615], ["Ge", 0.6196, 0.442, 0.5517], ["Ge", 0.6583, 0.8719, 0.4738], ["Ge", 0.2418, 0.692, 0.5076], ["O", 0.8649, 0.367, 0.674], ["Ge", 0.6979, 0.6237, 0.8899], ["O", 0.7714, 0.7098, 0.7842], ["O", 0.4705, 0.8291, 0.9018], ["O", 0.7125, 0.1696, 0.603], ["Ge", 0.6601, 0.0419, 0.6145], ["O", 0.9883, 0.7095, 0.8113], ["O", 0.3353, 0.2063, 0.9596], ["O", 0.1498, 0.6017, 0.528], ["Ge", 0.8366, 0.1751, 0.5777], ["Ge", 0.7848, 0.1278, 0.7993], ["O", 0.1303, 0.3342, 0.9608], ["Ge", 0.6581, 0.7353, 0.8111], ["O", 0.0887, 0.9774, 0.6375], ["O", 0.6131, 0.5235, 0.9117], ["O", 0.4374, 0.9303, 0.9715], ["Ge", 0.0963, 0.6465, 0.8341], ["O", 0.5798, 0.5315, 0.5177], ["Ge", 0.898, 0.6461, 0.7808], ["O", 0.2609, 0.2395, 0.4983], ["O", 0.9554, 0.0787, 0.8843], ["O", 0.3573, 0.5996, 0.9057], ["O", 0.7274, 0.2029, 0.4738], ["Ge", 0.6388, 0.9872, 0.8143], ["O", 0.5112, 0.2614, 0.4774], ["O", 0.1952, 0.0158, 0.5013], ["Ge", 0.7843, 0.8452, 0.6438], ["Ge", 0.7425, 0.4314, 0.6856], ["O", 0.3414, 0.1298, 0.7343], ["O", 0.0573, 0.4092, 0.7094], ["O", 0.5269, 0.0577, 0.9098], ["O", 0.8794, 0.7959, 0.9018], ["O", 0.6543, 0.9114, 0.9494], ["Ge", 0.8846, 0.4402, 0.893], ["O", 0.1454, 0.3428, 0.5593], ["O", 0.7583, 0.269, 0.7964], ["O", 0.6621, 0.8608, 0.834], ["Ge", 0.1834, 0.448, 0.7266], ["O", 0.236, 0.348, 0.7554], ["Ge", 0.2307, 0.2697, 0.9331], ["O", 0.024, 0.3158, 0.7921], ["Ge", 0.9968, 0.7231, 0.9138], ["Ge", 0.9883, 0.4374, 0.6685], ["O", 0.7683, 0.5561, 0.7084], ["O", 0.3752, 0.656, 0.5201], ["O", 0.5184, 0.0533, 0.6231], ["O", 0.5273, 0.4613, 0.5876], ["O", 0.8354, 0.5747, 0.8848], ["O", 0.9745, 0.5631, 0.4688], ["O", 0.8583, 0.3523, 0.5072], ["Ge", 0.5209, 0.9292, 0.9317], ["O", 0.7501, 0.4833, 0.5643], ["O", 0.5003, 0.0236, 0.8104], ["O", 0.3846, 0.4412, 0.974], ["O", 0.9094, 0.2821, 0.4447], ["O", 0.468, 0.407, 0.6599], ["O", 0.6802, 0.9553, 0.5765], ["Ge", 0.6211, 0.1511, 0.9287], ["Ge", 0.2842, 0.6224, 0.7777], ["O", 0.3515, 0.7159, 0.7491], ["O", 0.7477, 0.1595, 0.9082], ["O", 0.2988, 0.0513, 0.6656], ["Ge", 0.1363, 0.29, 0.5154], ["O", 0.8963, 0.8564, 0.6135], ["O", 0.6727, 0.3358, 0.7125], ["O", 0.2253, 0.6815, 0.8168], ["O", 0.3369, 0.1958, 0.8015], ["O", 0.8921, 0.8906, 0.4307], ["O", 0.7155, 0.0226, 0.7745], ["O", 0.2876, 0.3799, 0.9081], ["Ge", 0.9743, 0.4247, 0.8168], ["O", 0.6663, 0.767, 0.6332], ["O", 0.1738, 0.1814, 0.9025], ["Ge", 0.6164, 0.2082, 0.505], ["O", 0.4346, 0.8422, 0.6378], ["O", 0.8371, 0.7776, 0.6822], ["Ge", 0.4243, 0.9526, 0.6076], ["Ge", 0.8647, 0.4087, 0.5504], ["O", 0.9685, 0.5061, 0.5484], ["Ge", 0.3172, 0.4938, 0.9345], ["O", 0.3509, 0.3504, 0.4349], ["Ge", 0.2519, 0.0284, 0.4584], ["O", 0.4571, 0.917, 0.5637], ["O", 0.5375, 0.7793, 0.7017], ["O", 0.4504, 0.3627, 0.7373], ["O", 0.0559, 0.3929, 0.6302], ["Ge", 0.5503, 0.2694, 0.7217], ["O", 0.8902, 0.3068, 0.583], ["O", 0.567, 0.089, 0.5249], ["O", 0.3603, 0.1193, 0.4503], ["O", 0.7893, 0.387, 0.9249], ["O", 0.7303, 0.9774, 0.6508], ["O", 0.0603, 0.9601, 0.5633], ["O", 0.0299, 0.2001, 0.5097], ["O", 0.5017, 0.1875, 0.6861], ["O", 0.153, 0.9555, 0.8846], ["Ge", 0.3762, 0.3097, 0.4808], ["Ge", 0.7823, 0.8331, 0.937], ["O", 0.4671, 0.5782, 0.4542], ["O", 0.718, 0.0831, 0.8399], ["O", 0.549, 0.7547, 0.7813], ["O", 0.2914, 0.9962, 0.5975], ["O", 0.0896, 0.6912, 0.8798], ["Ge", 0.5368, 0.7556, 0.6539], ["O", 0.5691, 0.2908, 0.926], ["O", 0.8859, 0.506, 0.7911], ["Ge", 0.5779, 0.9557, 0.5425], ["O", 0.9183, 0.0891, 0.6041], ["O", 0.2696, 0.4934, 0.6914], ["O", 0.0115, 0.8736, 0.4945], ["O", 0.9424, 0.1993, 0.9485], ["O", 0.8293, 0.8005, 0.9806], ["O", 0.5736, 0.8504, 0.5111], ["O", 0.131, 0.1426, 0.7617], ["Ge", 0.0973, 0.0876, 0.8782], ["Ge", 0.8752, 0.6471, 0.6964], ["Ge", 0.1741, 0.902, 0.9282], ["O", 0.9613, 0.5792, 0.6654], ["Ge", 0.8953, 0.9383, 0.4765], ["O", 0.283, 0.2739, 0.6793], ["O", 0.3226, 0.9122, 0.4389], ["O", 0.9219, 0.1016, 0.7924], ["Ge", 0.1184, 0.9137, 0.5233], ["Ge", 0.0418, 0.1749, 0.7969], ["O", 0.1046, 0.4067, 0.4884], ["Ge", 0.5461, 0.4954, 0.6327], ["O", 0.1928, 0.54, 0.9598], ["Ge", 0.3267, 0.3992, 0.661], ["O", 0.6861, 0.3818, 0.8594], ["O", 0.153, 0.0906, 0.429], ["Ge", 0.0434, 0.5299, 0.5087], ["O", 0.946, 0.6694, 0.7372], ["O", 0.2647, 0.7934, 0.9321], ["Ge", 0.6559, 0.3889, 0.9051], ["O", 0.1863, 0.0096, 0.9579], ["O", 0.8258, 0.1401, 0.5319], ["O", 0.4561, 0.6872, 0.9635], ["O", 0.6181, 0.1378, 0.976], ["Ge", 0.4744, 0.1605, 0.7981], ["O", 0.9183, 0.0775, 0.4654], ["O", 0.6804, 0.4689, 0.645], ["O", 0.4929, 0.6236, 0.6437], ["O", 0.5633, 0.189, 0.7612], ["Ge", 0.361, 0.1575, 0.6884], ["Ge", 0.889, 0.2122, 0.4924], ["O", 0.9545, 0.4329, 0.9844], ["Ge", 0.3902, 0.7293, 0.9248], ["O", 0.0552, 0.8287, 0.9422], ["Ge", 0.0543, 0.4837, 0.9528], ["Ge", 0.9863, 0.9654, 0.6037], ["O", 0.019, 0.4497, 0.9086], ["O", 0.6882, 0.7288, 0.9211], ["O", 0.6862, 0.7514, 0.4519]]}, "definitions": "The barrier for holes is the channel's valence edge less the insulator's, and that for electrons is the insulator's conduction edge less the channel's. By our own rule, the glass's valence edge passes over one filled level for every 20 anions, which in oxides usually puts it 0.2 to 0.7 eV under the highest, and with nitrogen can put it further. Its conduction edge passes over up to as many empty levels that are spread over fewer than ten atoms.", "run_times": ["r²SCAN and HSE06 on the channel's crystal in our DFT code (8 atoms): 52 s on 16 vCPUs (AMD EPYC).", "melt, quench and vibrations of the glass with PET-MAD, 6 runs (114 atoms): 2,234 to 2,953 s each on 4 vCPUs (AMD EPYC).", "r²SCAN relaxation of the glass in our DFT code, 6 runs (114 atoms): 148 to 634 s each on 16 vCPUs (AMD EPYC, Intel Xeon).", "levels of the glass in our DFT code, once with HSE06 and twice with dielectric-dependent PBE0, 6 runs (114 atoms): 408 to 4,064 s each on 16 vCPUs (AMD EPYC, Intel Xeon).", "melt and quench of the insulator on the channel with PET-MAD, 10 runs (271 atoms): 873 to 1,873 s each on 16 vCPUs (AMD EPYC, Intel Xeon).", "r²SCAN relaxation of the stack in our DFT code, 10 runs (271 atoms): 337 to 952 s each on 16 vCPUs (AMD EPYC, Intel Xeon)."]}